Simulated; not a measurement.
{"formula": "ZnGeO3", "space_group": "R-3", "property": "point defect", "of": {"defect": "Al on Ge's site"}, "method": {"name": "r²SCAN supercell at one k-point, searched from several starting structures in PBEsol, relaxed in VASP, given its energies by single points in our DFT code, corrected for its size, and set against HSE06's band edges", "program": "VASP 6.6.1 for the supercells' structures, with our DFT code for their energies, our DFT code for the band edges and the permittivity, and pydefect 0.10.1 for the correction", "known_error": "Twenty-four acceptors' levels were 0.26 eV from measured ones on average, and mostly too deep, and localised holes were up to 0.8 eV too deep; formation energies were 0.5 eV off for Schottky and Frenkel pairs, nearly all in halides, and a like calculation of neutral oxygen vacancies was 0.8 eV off. All those tests but the oxygen vacancies' had VASP's energies for the supercells, and not our DFT code's. The cells weren't relaxed again in our DFT code, which would usually change the energies only slightly. A capture's relaxation and emission peak are more sensitive to that."}, "notes": ["Charges from +1 to −1 were calculated, in a supercell of 80 atoms whose images lie 9.9 Å apart. There, at one mean-value k-point, away from Γ, VASP relaxed six defect structures with PBEsol, and then, with r²SCAN, the best at each charge that the defect held. A relaxation stops, often at its first step in the second functional, once it is predicted to gain under 4 meV more in the first or 8 meV in the second, and that gain is counted. One that runs out of steps may have up to 50 meV left. The size correction (after Kumagai and Oba) uses a static permittivity of 11.9 to 18.6 by axis.", "The remaining notes are on the crystal's structure and ground state.", "The gap in r²SCAN is typically 20 to 30% too narrow, by our tests."], "caution": "Some of these results are doubtful; see the notes after them.", "values": {"host_band_gap_eV": 4.42, "stable_charges": [0, -1], "further_charges_may_be_stable": true, "transition_levels": [{"charges": "0/-1", "above_valence_band_eV": 1.01, "below_conduction_band_eV": 3.41, "kind": "hole localised at the defect"}], "formation_energy_with_fermi_level_at_valence_band_top_eV": {"0": 2.21, "-1": 3.22}, "formation_energy_with_fermi_level_in_mid_gap_eV": 1.01, "growth_for_these_energies": {"favours_the_defect": "most", "chemical_potentials_from_elements_at_0_K_eV": {"Al": -6.78, "Ge": -3.25}, "in_equilibrium_with": ["the phases into which the crystal would decompose, in its place", "O₂ gas at 1000 K and 1 bar", "solid Zn₂GeO₄ from Alexandria", "solid ZnAl₂O₄ from the Materials Project"]}, "unpaired_electrons": {"0": 1, "-1": 0}, "capture_of_a_carrier": {"charge_before": 0, "captures": "electron", "zero_phonon_line_eV": 3.41, "relaxation_energy_eV": 0.99, "mean_phonon_energy_meV": 58, "huang_rhys_factor": 16.9, "classical_barrier_to_nonradiative_capture_eV": 1.49, "emission_peak_if_radiative_eV": 2.42, "emission_width_at_300_K_eV": 0.63}}, "structure": {"cell": {"a": 4.966, "c": 13.852}, "sites": [["Zn", "6c", 0, 0, 0.1326], ["Ge", "6c", 0, 0, 0.3437], ["O", "18f", 0.015, 0.3765, 0.9237]], "relaxed_in": "r²SCAN", "starting_structure": "a calculated one from the Materials Project"}, "ground_state": {"method": "r²SCAN", "program": "our DFT code", "energy_above_hull_meV_per_atom": 16, "magnetic_order": "none"}, "notes_on_the_results": {"notes": ["Aligned by the mean electrostatic potential, HSE06's valence-band top lies 0.91 eV below r²SCAN's, and its conduction-band bottom 0.33 eV above r²SCAN's, whose gap is 3.18 eV with the supercell's settings. Unless it is said below, a deep level stays put while those edges move, so its depth changes by that edge's shift.", "The formation energies and levels are from single points in our DFT code with r²SCAN, at the same k-point, on the structures that VASP relaxed: the perfect cell's and the defect's at charges of 0 and −1, and also as the trapped hole distorts it. The elements' energies are our DFT code's too, as the chemical potentials are. The structures, the spins, the orbitals that decide which states count and the relaxation that follows a capture are VASP's. So are r²SCAN's own gap and band edges above, and the energy by which the perfect crystal traps a carrier, which therefore compares only roughly with the energies here.", "At the level (0/−1) the hole is localised on a single O (one with 1 Al, 1 Ge and 2 Zn neighbours). Its energy is taken from the orbital that it empties, in the distorted cell with that orbital filled, since r²SCAN would spread it out, and moves with the valence-band top from r²SCAN to HSE06. It isn't known whether the defect can turn positive, since no starting structure put a second hole into the first one's distortion.", "At a charge of −1, it has 6 O at 1.88 to 1.94 Å, where Ge had 6 O at 1.87 to 1.93 Å. At a charge of 0 the defect has the localised hole. 62% of its orbital is on one O, with 8% on another O nearby. The first O's bond to Ge, of 1.85 Å, lengthens by 0.08 Å, its bond to Al, of 1.94 Å, lengthens by 0.07 Å, and its 2 bonds to Zn, of 1.96 to 2.22 Å, lengthen by between 0.06 and 0.22 Å.", "These energies put the crystal 16 meV per atom above its competing phases of other formulas, which is within the functional's error, so it is taken as level with them, which narrows the chemical potentials' range or fixes them.", "At a charge of 0 the defect can capture an electron from the conduction-band bottom, which frees 3.41 eV. The atoms then move, by 2.3 amu^½ Å in mass-weighted distance, and give 0.99 eV to phonons, so the emission peaks at 2.42 eV. Of that relaxation, 0.36 eV is the correction for the cell's size, mostly for the ions' polarisation beyond it. The motion and its forces are only those within the cell. By the forces that set off that motion, the phonons' mean energy is 58 meV, and so the Huang–Rhys factor is 17. That makes the band 0.56 eV wide at half its height in the cold, and 0.63 eV at 300 K. The two states' parabolas cross 1.5 eV up, which is the classical barrier to capture without light. Any error in HSE06's gap passes into these energies. Stiff modes rule the phonons' mean energy, so the Huang–Rhys factor is a lower bound. In our tests in GaN, this method's emission peaks were 0.15 to 0.9 eV too low.", "By this method a hole also traps itself in the perfect crystal, by 0.40 eV, so no more than the rest of its depth binds it to the defect.", "O₂ is taken as no richer than at 1000 K and 1 bar, and all else is at 0 K. With the Fermi level less than 1.20 eV below the conduction-band bottom its energy is below zero, so it would form until it had pushed the Fermi level back.", "Only the nearest neighbours are listed, so longer bonds may be left out. HSE06 often makes so wide a gap too narrow, by a few tenths of an eV or, in the widest, by over 2 eV, so levels may lie further from one edge or both than is given, and one just inside the true gap may be missed. The edges' error also passes into the formation energies of charged states, and of those with a shallow or localised carrier.", "The remaining notes are on the crystal's structure and ground state.", "Learned potentials relaxed some other structures of this formula and put them higher, and DFT didn't calculate them, so one may still be lower."]}, "run_times": {"this_property": ["Our DFT code, r²SCAN single point, 5 runs: from 5 s (10 atoms, 98 k-points) to 93 s (80 atoms, 1 k-point, spin-polarised) on 4 vCPUs (Intel Xeon), summing to 3.2 min.", "Our DFT code, HSE06 single point with band energies (10 atoms, 4×4×4 k-mesh, bands at 1 k-point): 23 s on 16 vCPUs (AMD EPYC).", "Our DFT code, r²SCAN single point with band energies, 2 runs (10 atoms, 6×6×6 k-mesh): 7 s (bands at 4 k-points) and 11 s (bands at 18 k-points) on 4 vCPUs (Intel Xeon).", "Our DFT code, r²SCAN DFPT Γ-point phonons, permittivity and Born charges with their ground state (10 atoms, 98 k-points, further k-points of its own for the field's response): 24 s on 4 vCPUs (AMD EPYC).", "pydefect, finite-size charge corrections, 13 runs: 2 to 3 s each on 4 vCPUs (AMD EPYC), summing to 37 s.", "Its runs, timed or not, include those on the perfect crystal, and any on an element, but not those behind its hull of competing phases."]}}